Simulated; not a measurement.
{"material": "amorphous Si₆₂C₃₈ at 2.555 g/cm³", "family": "covalent amorphous films", "design": {"base": "C", "second": "Si", "second_percent": 62, "third": null, "third_percent": 0, "fourth": null, "fourth_percent": 0, "packing": 102}, "nominal_atomic_percent": {"C": 38.0, "Si": 62.0}, "method": "One cell of this glass, which learned potentials quenched from the melt and DFT then relaxed. One cell's values scatter about the glass's. Springs hindered gas molecules from forming while it was hot, and where there is Si they also hinder any O from bonding to C or H. The density is an input. So fast a quench leaves far more dangling bonds than a real film has, and the composition may really crystallise or unmix. VASP then calculated the cells in r²SCAN+rVV10 at one k-point, without spin. A cell counts as relaxed if no force is over 0.15 eV/Å. A learned potential proposes how the ions follow a strain or a field, and directions in which it slides are pinned. That can leave one cell's modulus a fifth too high. The moduli are Voigt's averages, an upper bound. Neighbours are counted within 0.4 Å of the sum of their covalent radii but not across four-membered rings, and their means are over the atoms other than hydrogen. The mean bond length averages each kind of bond's median, and leaves out bonds to hydrogen. The formation energy is from the elements' crystals and molecules, whose runs had their own cutoff and k-meshes, with no correction. The electrons' responses are plain r²SCAN's. The spectrum is of independent electrons on a finer mesh, with the empty bands raised by HSE06's shift. The index is at 633 nm, from ε∞ in a finite field, with that spectrum's dispersion. A defect's absorption can pull a cell's index below √ε∞.", "check_against_measurements": {"summary": "Against measurements on deposited films, at their measured densities, this method's mean error, and its root-mean-square error in a change, were: Young's modulus 15% high and 31% (9 cases, and 4 with no value); index 31% high and 76% (10 cases, and 7 with no value); dielectric constant κ 4% low and 23% (13 cases, and 1 with no value). Over amorphous materials of all sorts, they were 1% high and 2% for 50 bond lengths, and 1% high and 13% for 53 coordination numbers. The index did no better than predicting no change. No formation energy or thermal conductivity was compared.", "properties": {"Young's modulus": {"bar": "missed, with an error in a change of 31%, against a bar of 22% and 143% for predicting no change", "least_change_taken_as_resolved": "37%"}, "dielectric constant κ": {"bar": "missed, with an error in a change of 23%, against a bar of 15% and 40% for predicting no change", "least_change_taken_as_resolved": "27%"}, "mean bond length": {"bar": "missed, with an error in a change of 2.7% among films, against a bar of 2% and 22% for predicting no change", "least_change_taken_as_resolved": "4%"}, "mean coordination number": {"bar": "missed, with an error in a change of 13% (15% among films), against a bar of 10% and 69% for predicting no change", "least_change_taken_as_resolved": "17%"}}, "failed": {"refractive index": "an error in a change of 76%, against a bar of 3.5% and 18% for predicting no change"}}, "atoms_in_the_cell": {"C": 38, "Si": 62}, "density_g_per_cm3": 2.555, "youngs_modulus_gpa": 192.579, "mean_coordination": 3.96, "mean_bond_length_angstrom": 2.055, "formation_energy_ev_per_atom": 0.262, "pressure_gpa": -8.533, "bulk_modulus_gpa": 95.867, "shear_modulus_gpa": 82.638, "failures": [], "structure_from_the_learned_potential": {"cubic_cell_side_angstrom": 11.262, "positions_angstrom": {"C": [[9.467, 3.623, 1.441], [4.543, 5.182, 8.072], [5.169, 5.439, 11.252], [10.364, 4.981, 5.887], [1.257, 3.635, 1.677], [7.813, 9.62, 10.095], [7.518, 5.582, 6.809], [4.871, 2.541, 9.806], [1.94, 4.952, 6.442], [10.726, 11.017, 10.438], [5.052, 11.215, 7.585], [2.47, 5.942, 3.611], [10.481, 8.523, 8.564], [5.096, 8.741, 0.75], [3.917, 7.076, 5.824], [3.189, 2.389, 7.311], [7.902, 6.335, 1.477], [10.815, 3.084, 10.248], [7.35, 8.758, 7.263], [10.833, 6.154, 2.995], [8.175, 4.816, 3.765], [5.23, 5.811, 2.733], [1.269, 6.433, 0.398], [9.984, 8.342, 0.576], [7.747, 6.967, 9.659], [1.726, 9.916, 7.865], [7.761, 4.267, 10.036], [6.398, 2.831, 7.61], [2.306, 4.25, 9.705], [4.754, 8.486, 8.775], [2.104, 7.069, 8.52], [3.781, 10.908, 11.046], [9.192, 10.986, 7.737], [0.852, 7.698, 5.657], [9.319, 7.939, 5.591], [6.902, 7.656, 4.321], [8.019, 1.508, 10.429], [4.866, 4.248, 5.371]], "Si": [[0.699, 3.924, 5.423], [8.547, 4.494, 5.56], [6.886, 9.622, 0.564], [10.96, 2.454, 1.661], [3.018, 2.785, 1.705], [6.771, 2.716, 9.514], [3.81, 9.864, 7.631], [8.298, 5.492, 8.608], [3.812, 8.906, 5.399], [10.61, 6.723, 5.03], [2.196, 6.491, 5.411], [0.019, 7.302, 1.492], [5.951, 4.595, 6.992], [5.957, 9.336, 4.401], [4.015, 9.107, 10.465], [2.114, 2.492, 8.931], [2.486, 6.924, 1.943], [9.063, 3.169, 10.881], [3.536, 4.122, 6.745], [6.965, 6.142, 3.146], [7.575, 7.334, 6.068], [3.871, 10.217, 1.486], [0.248, 1.429, 10.864], [4.257, 4.434, 9.779], [3.95, 6.969, 7.841], [10.493, 0.851, 7.092], [0.502, 9.717, 9.434], [3.507, 1.455, 3.729], [8.452, 8.137, 1.624], [10.672, 10.117, 0.929], [8.274, 0.418, 6.167], [9.182, 8.202, 10.058], [3.601, 1.462, 10.836], [9.242, 9.111, 7.235], [9.282, 5.298, 2.299], [4.695, 6.916, 1.216], [5.46, 2.603, 4.495], [6.728, 8.472, 8.952], [1.5, 9.267, 4.711], [1.115, 4.484, 11.173], [8.028, 10.823, 4.007], [1.028, 4.809, 3.205], [8.542, 8.594, 3.981], [7.101, 5.763, 11.019], [0.914, 8.151, 7.541], [6.371, 10.326, 6.648], [4.856, 1.741, 7.939], [11.07, 2.787, 8.387], [7.342, 2.459, 6.037], [8.802, 11.177, 9.618], [2.169, 1.769, 5.779], [9.362, 0.541, 2.298], [4.942, 4.317, 1.552], [1.147, 10.985, 6.373], [4.292, 5.727, 4.34], [6.258, 2.472, 2.199], [7.388, 0.755, 0.869], [8.332, 3.091, 2.872], [1.478, 5.347, 8.279], [1.909, 7.822, 10.306], [1.52, 9.27, 2.25], [10.478, 4.977, 7.786]]}}, "structure_relaxed_by_dft": {"cubic_cell_side_angstrom": 11.262, "positions_angstrom": {"C": [[9.458, 3.673, 1.437], [4.546, 5.182, 8.056], [5.157, 5.457, 11.236], [10.381, 4.949, 5.891], [1.239, 3.638, 1.7], [7.798, 9.619, 10.116], [7.526, 5.575, 6.817], [4.871, 2.552, 9.784], [1.939, 4.943, 6.441], [10.699, 11.012, 10.45], [5.083, 11.225, 7.561], [2.475, 5.96, 3.625], [10.491, 8.514, 8.568], [5.075, 8.767, 0.807], [3.937, 7.09, 5.832], [3.199, 2.389, 7.283], [7.882, 6.348, 1.47], [10.837, 3.099, 10.321], [7.355, 8.762, 7.258], [10.842, 6.173, 2.998], [8.167, 4.844, 3.772], [5.205, 5.798, 2.723], [1.248, 6.405, 0.368], [9.969, 8.326, 0.574], [7.735, 6.972, 9.654], [1.745, 9.928, 7.871], [7.764, 4.275, 10.031], [6.411, 2.833, 7.601], [2.306, 4.249, 9.698], [4.755, 8.487, 8.799], [2.126, 7.069, 8.521], [3.75, 10.925, 11.06], [9.183, 10.955, 7.754], [0.863, 7.706, 5.683], [9.327, 7.923, 5.608], [6.88, 7.642, 4.325], [8.028, 1.526, 10.427], [4.874, 4.231, 5.356]], "Si": [[0.708, 3.917, 5.415], [8.553, 4.501, 5.552], [6.877, 9.63, 0.59], [10.937, 2.495, 1.646], [3.006, 2.804, 1.656], [6.772, 2.726, 9.506], [3.824, 9.879, 7.644], [8.291, 5.49, 8.618], [3.822, 8.926, 5.389], [10.629, 6.716, 5.031], [2.211, 6.499, 5.429], [0.005, 7.276, 1.459], [5.959, 4.593, 6.991], [5.954, 9.349, 4.401], [4.01, 9.111, 10.48], [2.155, 2.486, 8.903], [2.473, 6.918, 1.938], [9.056, 3.2, 10.89], [3.547, 4.127, 6.735], [6.944, 6.134, 3.136], [7.561, 7.319, 6.076], [3.818, 10.228, 1.498], [0.316, 1.378, 10.933], [4.255, 4.446, 9.765], [3.971, 6.968, 7.834], [10.495, 0.828, 7.165], [0.49, 9.717, 9.442], [3.502, 1.448, 3.687], [8.431, 8.142, 1.636], [10.656, 10.101, 0.932], [8.34, 0.436, 6.135], [9.163, 8.198, 10.066], [3.557, 1.478, 10.785], [9.24, 9.084, 7.238], [9.273, 5.34, 2.316], [4.685, 6.918, 1.214], [5.465, 2.586, 4.459], [6.729, 8.49, 8.955], [1.503, 9.269, 4.711], [1.078, 4.46, 11.151], [8.055, 10.765, 4.011], [1.026, 4.825, 3.21], [8.538, 8.543, 3.994], [7.097, 5.772, 11.023], [0.931, 8.146, 7.556], [6.397, 10.316, 6.614], [4.873, 1.744, 7.918], [11.091, 2.765, 8.459], [7.351, 2.451, 6.022], [8.791, 11.176, 9.654], [2.157, 1.766, 5.763], [9.358, 0.524, 2.277], [4.936, 4.316, 1.523], [1.149, 10.978, 6.36], [4.291, 5.722, 4.345], [6.274, 2.501, 2.164], [7.385, 0.773, 0.862], [8.325, 3.136, 2.855], [1.493, 5.347, 8.293], [1.908, 7.808, 10.301], [1.521, 9.243, 2.263], [10.484, 4.949, 7.803]]}}, "run_times": ["melt and quenches on learned NEPs in LAMMPS, and an anneal on PET-MAD-S 1.6, 6 runs (100 atoms): 3,503 to 5,813 s each on 4 vCPUs (AMD EPYC).", "r²SCAN+rVV10 relaxation in VASP, 5 runs (100 atoms): 344 to 626 s each on 16 vCPUs (AMD EPYC).", "r²SCAN response to a field in VASP, 2 runs (100 atoms): 1,847 to 2,419 s each on 16 vCPUs (AMD EPYC).", "r²SCAN+rVV10 force constants in VASP, 2 runs (100 atoms): 362 to 799 s each on 16 vCPUs (AMD EPYC).", "r²SCAN+rVV10 elastic constants in VASP, 5 runs (100 atoms): 761 to 1,485 s each on 16 vCPUs (AMD EPYC).", "HSE06 levels in VASP, 3 runs (100 atoms): 82 to 323 s each on 16 vCPUs (AMD EPYC, Intel Xeon).", "r²SCAN optical spectrum in VASP, 3 runs (100 atoms): 497 to 829 s each on 16 vCPUs (AMD EPYC).", "r²SCAN response to a field in VASP, with no result: 63 s on 16 vCPUs (AMD EPYC)."]}